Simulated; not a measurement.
{"formula": "RuSi2", "space_group": "Cmce", "property": "band gap under pressure", "method": {"name": "r²SCAN, from cells of slightly less and more volume with the shape and atoms relaxed, at 0 K", "program": "dft", "known_error": "In our tests of r²SCAN on nine mostly stiff crystals without moments, the gap's dE/d ln V was on average 1.0 eV from the measured one and its dE/dP 7 meV per GPa, though a soft crystal's error per GPa can be many times that."}, "notes": ["The remaining notes are on the crystal's structure and ground state.", "In an intermetallic compound, boride, carbide or silicide of a transition metal, the gap in r²SCAN can be too wide as well as too narrow."], "caution": "Some of these results are doubtful; see the notes after them.", "structure": {"cell": {"a": 10.136, "b": 8.071, "c": 8.172}, "sites": [["Ru", "8d", 0.2148, 0, 0], ["Ru", "8f", 0, 0.1887, 0.1829], ["Si", "16g", 0.1269, 0.0508, 0.7248], ["Si", "16g", 0.1277, 0.2227, 0.4441]], "relaxed_in": "r²SCAN", "starting_structure": "a calculated one from the Materials Project"}, "values": {"gap_slope_with_pressure_meV_per_GPa": null, "gap_slope_with_log_volume_eV": null, "least_direct_gap_slope_with_log_volume_eV": -1.07, "hydrostatic_bulk_modulus_GPa": 200}, "ground_state": {"method": "r²SCAN", "program": "dft", "energy_above_hull_meV_per_atom": 0, "band_gap_eV": 0.78, "magnetic_order": "none"}, "notes_on_the_results": {"notes": ["With 2% less and more volume (steps of 0.02 in ln V), and the shape and atoms relaxed, the pressure changes by +4.18 and −3.83 GPa, which is a bulk modulus of 200 GPa. Each 1% of volume changes a by 0.42%, b by 0.26% and c by 0.32%.", "The r²SCAN gap changes by +20 meV when squeezed and by −88 meV when stretched. Those make no single slope, as the bottom of the conduction bands moves to another k-point when stretched. The squeezed side alone gives a dE/d ln V of −1.00 eV and the stretched side −4.41, and neither counts as a result.", "The least direct gap changes by +20 meV when squeezed and by −23 meV when stretched, so its dE/d ln V is −1.07 eV and its dE/dP is 5.3 meV per GPa."]}, "run_times": {"this_property": ["r²SCAN relaxation in a fixed cell, 6 runs (24 atoms, 128 k-points): from 9 s (1 step) to 20 s (4 steps) on 16 vCPUs (AMD EPYC), summing to 90 s.", "r²SCAN single point with band energies, 3 runs (24 atoms, bands at 36 k-points): from 7 s to 9 s (both of those: 60 k-points) on 16 vCPUs (AMD EPYC), summing to 25 s.", "Together these used 31 vCPU-minutes."]}}